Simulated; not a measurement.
{"formula": "CuC3N3H4Cl", "space_group": "P-1", "property": "refractive index and optical absorption", "method": {"name": "r²SCAN+rVV10 by independent particles, moved to HSE06's gap, without excitons, local fields, phonons or spin–orbit coupling", "program": "dft", "known_error": "In our tests on 54 crystals with direct gaps over 1.2 eV, it missed the refractive index measured below the gap by 3% on average, while Abbe numbers were about a quarter too high, and absorption near the edge was often only half the measured."}, "notes": ["Local fields would lower the index and the absorption most for light polarised perpendicular to its layers. In our tests on four layered semiconductors, that index less the one within the layers was 0.2 to 0.6 too high, so a large birefringence may be half the real one, and a small one many times too small or of the wrong sign.", "The onsets share the error of HSE06's gap. In our tests on 80 compounds of Cu or Ag, HSE06 missed the measured gap by 0.35 eV on average, and was usually too narrow.", "Coordinates of k are in the reciprocal axes of the conventional cell.", "The remaining notes are on the crystal's structure and ground state.", "r²SCAN binds monovalent Cu in halides too weakly against divalent Cu and the metal, by 0.3 to 0.5 eV for each Cu atom in our tests against measurement. So it makes the real CuCl, CuBr and CuI unstable, and halides with less Cu too stable.", "r²SCAN+rVV10 puts Cu's and Ag's filled d levels too high, so such a compound's gap is typically 0.6 to 1.1 eV too narrow, and can close."], "values": {"refractive_index_at_long_wavelengths": 1.8, "electronic_permittivity": 3.25, "refractive_index_at_589_nm": 1.85, "refractive_index_at_589_nm_by_polarisation": {"at 48° from c": 1.66, "nearly perpendicular to the ac plane": 1.87, "at 24° from a": 1.98}, "birefringence_at_long_wavelengths": 0.283, "birefringence_at_589_nm": 0.319, "abbe_number": 25, "onset_of_direct_absorption_at_1_per_μm_eV": 3.97, "onset_above_band_gap_eV": 0.2, "onset_of_direct_absorption_at_10_per_μm_eV": 4.17, "direct_absorption_at_589_nm_per_μm": 0, "efficiency_of_an_ideal_solar_cell_0.5_μm_thick_by_direct_absorption_percent": 0.1}, "structure": {"cell": {"a": 6.503, "b": 6.576, "c": 6.653, "alpha": 81.19, "beta": 66.52, "gamma": 87.49}, "sites": [["Cu", "2i", 0.0062, 0.2683, 0.4738], ["C", "2i", 0.2579, 0.8032, 0.7881], ["C", "2i", 0.3009, 0.1343, 0.7116], ["C", "2i", 0.456, 0.0472, 0.1063], ["N", "2i", 0.1222, 0.8714, 0.6906], ["N", "2i", 0.1487, 0.0843, 0.6436], ["N", "2i", 0.3739, 0.9626, 0.8023], ["H", "2i", 0.28, 0.6453, 0.8477], ["H", "2i", 0.3065, 0.9628, 0.2288], ["H", "2i", 0.3665, 0.2874, 0.6928], ["H", "2i", 0.4163, 0.2088, 0.077], ["Cl", "2i", 0.2804, 0.533, 0.2952]], "relaxed_in": "r²SCAN+rVV10", "starting_structure": "a measured one from the Crystallography Open Database"}, "ground_state": {"method": "r²SCAN+rVV10", "program": "dft", "energy_above_hull_meV_per_atom": 238, "magnetic_order": "none"}, "notes_on_the_results": {"notes": ["Every transition is moved up by 1.39 eV, which makes the least direct gap 3.84 eV, as in HSE06. The band gap in HSE06 is 3.78 eV, and without phonons nothing is absorbed between the two.", "The transition across r²SCAN+rVV10's least direct gap, at the zone-boundary point k = (0.5, 0, 0.5), is forbidden or nearly so: its Kane energy 2|p|²/m is under 0.01 eV. No transition at that point up to 3.0 eV higher has a mean Kane energy of 1 eV.", "Some polarisation reaches 1 per μm at 3.92 eV, and at 4.07 eV all of them do, a spread of 0.15 eV. The first polarisation lies at 23° from c and the last at 57° from a, 75° apart.", "Up to 11 eV, the mean ε₂, smoothed, has peaks of 2.4 at 5.0 eV and 4.6 at 7.9 eV.", "The remaining notes are on the crystal's structure and ground state.", "Its volume ends 6% smaller than in the measured structure from which it began. The calculation leaves out thermal and zero-point expansion."]}, "run_times": {"this_property": ["HSE06 single point with band energies (24 atoms, 48 k-points, bands at 4 k-points): 58 s on 16 vCPUs (AMD EPYC).", "r²SCAN+rVV10 single point with independent-particle optics, 2 runs (24 atoms, 72 k-points): 18 s (1 k-point for the optics, 33 empty bands) and 2.3 min (62 empty bands) on 16 vCPUs (AMD EPYC).", "Together these used 57 vCPU-minutes."]}}